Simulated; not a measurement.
{"material": "Pmmn Cu₃Sn(001) on P6/mmm NdGa₂(10-11)", "family": "joints between two conductors", "design": {"substrate": "NdGa2", "film": "Cu3Sn", "fit": 1}, "method": "One abrupt interface between two stoichiometric slabs in vacuum, at 0 K, with the film strained to the substrate. Indices are on the axes of each space group's standard setting. Each crystal was relaxed beforehand in r²SCAN+rVV10 in VASP. The learned potential PET-MAD ranked its faces and endings, and with D3 chose the arrangement, and but for magnetic metals and some other magnets set the film's thinning and inner displacements and each slab's far face, which DFT holds as they are. r²SCAN+rVV10 in our DFT code (PAW, 480 eV, dipole correction) relaxed up to 6 Å on each side of the interface, and the same atoms of each slab alone, for up to three pairs of endings. The values are those of the pair with the highest work of separation less the cost of its two cuts, which is the potential's less what the bare slabs gain in DFT.", "check_against_measurements": {"summary": "The works were compared with published values for 30 pairs. The 6 pairs of solid elements, whose values rest on estimated surface energies, were 0.27 J/m² off (root mean square), but the 24 of a metal on a carbide, nitride or boride, mostly measured as liquid drops and then raised by 28% (the median by which the solid metals' calculated surface energies exceed their liquids' measured surface tensions), were 1.3 J/m² too high on average, and their differences hardly beat predicting none (1.15 against 1.26 J/m²). The work functions of 41 faces, nearly all of elements, were 0.31 eV off, and 0.11 eV too low on average. Works between other compounds, and the distance, are unchecked. About a fifth of the library was added after this comparison: most of its magnets, ordered alloys and semimetals, every crystal of over 24 atoms, and those with Pr, Nd or a noble gas.", "properties": {"work of separation": {"bar": "missed, with an error in a change of 1.18 J/m², against a bar of 0.45 and 1.44 for predicting no change", "least_change_taken_as_resolved": "1.45 J/m²"}, "contact potential": {"bar": "missed, with an error in a change of 0.41 eV, against a bar of 0.30 and 0.82 for predicting no change", "least_change_taken_as_resolved": "0.45 eV"}}}, "warnings": ["The 4f electrons of Nd are held in the core, as for a trivalent atom, by pslibrary's PAW files with an added f projector that was set by agreement with VASP.", "Nothing tests how far the two crystals would react in time, or whether this interface could be grown. Other faces, endings or oxygen contents can give very different values."], "substrate": {"formula": "NdGa2", "space_group": "P6/mmm", "lattice_lengths_A": [4.232, 4.232, 4.293], "face": "(10-11)", "cells_in_the_ending": 1, "outer_planes_before_relaxing": "Ga, Nd at 0.5 Å, Ga at 0.9 Å, Ga at 2.8 Å", "on_the_relaxed_bare_face": "each element's outermost atom lies at a depth of 0.0 Å for Ga and 0.3 Å for Nd", "bare_work_function_eV": 3.93}, "film": {"formula": "Cu3Sn", "space_group": "Pmmn", "lattice_lengths_A": [4.282, 5.459, 4.757], "face": "(001)", "cells_in_the_ending": 1, "outer_planes_before_relaxing": "CuSn, Cu₂ at 0.9 Å, Cu₂ at 2.4 Å", "on_the_relaxed_bare_face": "each element's outermost atom lies at a depth of 0.0 Å for Sn and 0.5 Å for Cu", "note": "The lattice lengths are the unstrained crystal's, and the bare levels the strained film's.", "bare_work_function_eV": 4.54}, "fit": "2 cells of Cu₃Sn(001) on 2 of NdGa₂(10-11), with [100] along [1-210], in 47.8 Å² and 78 atoms; the film is strained by +3.4% and −1.2% in the plane and −1.2% along its normal", "values": {"work_of_separation_J_per_m2": 2.08, "shortest_distance_across_A": 2.38, "contact_potential_eV": 0.61}, "standard_errors": {}, "definitions": {"work_of_separation_J_per_m2": "The energy to part the interface into two relaxed slabs, with the film still strained.", "shortest_distance_across_A": "The shortest distance between an atom of the substrate and one of the film.", "contact_potential_eV": "The film's work function less the substrate's, on the bare faces that join."}, "search": ["the learned potential PET-MAD, with D3's dispersion, relaxed 32 placings, and has a work of separation of 2.10 J/m² for this one", "NdGa₂ ends, before relaxing and in one cell of its face, in Ga, Nd at 0.5 Å, Ga at 0.9 Å, Ga at 2.8 Å", "Cu₃Sn ends, before relaxing and in one cell of its face, in CuSn, Cu₂ at 0.9 Å, Cu₂ at 2.4 Å", "the potential has no spin, and was given La in place of Nd"], "other_endings": [], "bonding": "shortest distance across 2.38 Å (Cu–Ga, the film's atom first); contacts within 1.17 times their covalent radii and 0.7 Å of both atoms' shortest: Cu–Ga 10.5 per nm² at 2.38–2.77 Å, Sn–Ga 4.2 per nm² at 2.78–2.82 Å, Cu–Nd 6.3 per nm² at 3.08–3.68 Å, Sn–Nd 6.3 per nm² at 3.11–3.32 Å", "structure": {"cell_A": [[4.232, 0.0, 0.0], [0.0, 11.289, 0.0], [0.0, 0.0, 40.32]], "symbols": "Ga Nd Ga Ga Nd Ga Ga Nd Ga Ga Nd Ga Ga Nd Ga Ga Nd Ga Ga Nd Ga Ga Nd Ga Ga Nd Ga Ga Nd Ga Sn Cu Cu Cu Cu Cu Cu Sn Sn Cu Cu Cu Cu Cu Cu Sn Sn Cu Cu Cu Cu Cu Cu Sn Sn Cu Cu Cu Cu Cu Cu Sn Sn Cu Cu Cu Cu Cu Cu Sn Sn Cu Cu Cu Cu Cu Cu Sn", "substrate_atoms": 30, "positions_from_the_learned_potential_A": [[2.11, 3.84, 6.92], [4.23, 1.67, 7.14], [4.23, 4.88, 7.65], [2.11, 1.02, 9.44], [2.12, 4.21, 10.12], [4.23, 1.76, 10.48], [4.23, 3.31, 12.42], [2.12, 0.88, 12.89], [2.12, 4.1, 13.35], [4.23, 0.14, 15.22], [0.01, 3.24, 15.85], [2.12, 0.77, 16.35], [2.12, 2.56, 18.16], [0.02, 11.23, 18.69], [0.01, 3.59, 19.36], [4.23, 9.48, 6.92], [2.11, 7.32, 7.14], [2.11, 10.52, 7.65], [4.23, 6.66, 9.44], [0.01, 9.85, 10.12], [2.11, 7.41, 10.48], [2.12, 8.95, 12.42], [4.23, 6.53, 12.89], [0.0, 9.75, 13.35], [2.11, 5.78, 15.12], [2.12, 8.94, 15.71], [4.23, 6.44, 16.17], [0.0, 8.22, 17.89], [2.12, 5.7, 18.37], [2.12, 8.88, 19.03], [0.03, 9.9, 33.4], [0.03, 7.08, 32.97], [2.14, 5.7, 32.52], [2.14, 8.47, 32.52], [0.03, 5.6, 30.99], [0.03, 8.56, 30.98], [2.14, 9.9, 30.39], [2.15, 7.08, 30.19], [0.03, 9.9, 28.66], [0.03, 7.08, 28.49], [2.14, 5.69, 27.82], [2.14, 8.48, 27.82], [0.03, 5.65, 26.34], [0.03, 8.51, 26.33], [2.15, 9.87, 25.69], [2.15, 7.08, 25.46], [0.03, 9.92, 24.01], [0.02, 7.07, 23.38], [2.13, 5.57, 23.21], [2.14, 8.6, 23.22], [0.04, 5.39, 21.36], [0.04, 8.85, 21.51], [2.15, 10.1, 21.09], [2.16, 7.11, 21.14], [0.03, 4.26, 33.4], [0.03, 1.44, 32.97], [2.14, 0.05, 32.52], [2.14, 2.82, 32.52], [0.03, 11.24, 30.99], [0.03, 2.92, 30.98], [2.14, 4.26, 30.39], [2.15, 1.44, 30.19], [0.03, 4.26, 28.66], [0.03, 1.44, 28.49], [2.14, 0.04, 27.82], [2.14, 2.83, 27.82], [0.03, 0.01, 26.34], [0.03, 2.87, 26.33], [2.14, 4.28, 25.66], [2.14, 1.45, 25.59], [0.02, 4.26, 23.95], [0.02, 1.46, 23.97], [2.14, 0.11, 23.26], [2.14, 2.75, 23.2], [0.02, 0.11, 21.82], [0.03, 2.74, 21.73], [2.15, 4.11, 21.06], [2.14, 1.43, 20.79]], "relaxed_positions_A": [[2.11, 3.84, 6.92], [4.23, 1.67, 7.14], [4.23, 4.88, 7.65], [2.11, 1.02, 9.44], [2.12, 4.21, 10.12], [4.23, 1.76, 10.48], [4.23, 3.31, 12.42], [2.12, 0.88, 12.89], [2.12, 4.1, 13.35], [4.23, 0.06, 15.25], [0.0, 3.26, 15.78], [2.12, 0.82, 16.24], [2.12, 2.53, 18.07], [0.01, 11.22, 18.59], [0.0, 3.65, 19.18], [4.23, 9.48, 6.92], [2.11, 7.32, 7.14], [2.11, 10.52, 7.65], [4.23, 6.66, 9.44], [0.01, 9.85, 10.12], [2.11, 7.41, 10.48], [2.12, 8.95, 12.42], [4.23, 6.53, 12.89], [0.0, 9.75, 13.35], [2.12, 5.67, 15.17], [2.12, 8.91, 15.62], [4.23, 6.49, 16.08], [0.0, 8.16, 17.83], [2.12, 5.68, 18.26], [2.12, 8.93, 18.85], [0.01, 9.92, 33.36], [0.02, 7.1, 32.93], [2.13, 5.71, 32.48], [2.13, 8.48, 32.48], [0.02, 5.61, 30.95], [0.02, 8.58, 30.95], [2.13, 9.92, 30.35], [2.13, 7.1, 30.15], [0.02, 9.92, 28.62], [0.02, 7.1, 28.46], [2.13, 5.71, 27.78], [2.13, 8.49, 27.78], [0.02, 5.67, 26.3], [0.02, 8.53, 26.3], [2.13, 9.88, 25.65], [2.13, 7.1, 25.35], [0.02, 9.95, 23.96], [0.02, 7.05, 23.13], [2.13, 5.52, 23.04], [2.13, 8.67, 23.09], [0.02, 5.38, 21.17], [0.02, 8.91, 21.45], [2.13, 10.12, 20.92], [2.14, 7.16, 21.0], [0.01, 4.28, 33.36], [0.02, 1.45, 32.93], [2.13, 0.07, 32.48], [2.13, 2.84, 32.48], [0.02, 11.26, 30.95], [0.02, 2.94, 30.95], [2.13, 4.28, 30.35], [2.13, 1.45, 30.15], [0.02, 4.28, 28.62], [0.02, 1.46, 28.46], [2.13, 0.06, 27.78], [2.13, 2.85, 27.78], [0.02, 0.03, 26.3], [0.02, 2.88, 26.3], [2.13, 4.3, 25.62], [2.13, 1.46, 25.48], [0.02, 4.27, 23.87], [0.02, 1.48, 23.86], [2.13, 0.1, 23.14], [2.13, 2.75, 23.06], [0.01, 0.12, 21.71], [0.02, 2.78, 21.6], [2.13, 4.09, 20.9], [2.13, 1.42, 20.66]], "largest_force_eV_per_A": 0.023}, "run_times": ["structure search with the learned potential PET-MAD and D3 (78 atoms): 185 s on 16 vCPUs (AMD EPYC).", "r²SCAN+rVV10 relaxation of a slab in our DFT code, 3 runs (30 to 78 atoms): 89 to 333 s each on 16 vCPUs (AMD EPYC, Intel Xeon).", "r²SCAN+rVV10 single point of a slab in our DFT code, 3 runs (30 to 78 atoms): 34 to 250 s each on 16 vCPUs (AMD EPYC)."]}